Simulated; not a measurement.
{"formula": "Ca2CuZn2P3", "space_group": "P6_3/mmc", "property": "point defect", "of": {"defect": "Eu on Ca's site"}, "method": {"name": "HSE06 supercell at one k-point, with the atoms held where r²SCAN left them after a search in PBEsol, and corrected for its size", "program": "VASP 6.6.1, with our DFT code for the band gap and the permittivities, and pydefect 0.10.1 for the correction", "known_error": "Levels of a 4f shell weren't checked against measurement, but in r²SCAN Eu's lay 1.1 and 2.9 eV nearer the valence band, in two crystals, than an empirical model of spectra puts them."}, "notes": ["Charges from +1 to −1 were calculated, in a supercell of 112 atoms whose images lie 10.6 Å apart. There, at one mean-value k-point, away from Γ, VASP relaxed ten defect structures with PBEsol, and then, with r²SCAN, the best at each charge that the defect held. A relaxation stops, often at its first step in the second functional, once it is predicted to gain under 4 meV more in the first or 8 meV in the second, and that gain is counted. One that runs out of steps may have up to 50 meV left. The size correction (after Kumagai and Oba) uses a static permittivity of 16 to 20 by axis.", "Where Eu has a partly filled d or f shell, its levels are less sure, since its structures and spins come from semilocal functionals, and a hybrid too can misplace such a shell. Spin–orbit coupling is left out, though it is strong in the f shell of Eu.", "Each charge's spin was set by Hund's rule. Only the nearest neighbours are listed, so longer bonds may be left out."], "caution": "The crystal's structure or ground state is in some doubt; see the notes after the results.", "structure": {"cell": {"a": 4.015, "c": 21.465}, "sites": [["Ca", "4e", 0, 0, 0.1586], ["Cu", "2c", "1/3", "2/3", 0.25], ["Zn", "4f", "1/3", "2/3", 0.5424], ["P", "2d", "1/3", "2/3", 0.75], ["P", "4f", "1/3", "2/3", 0.0749]], "relaxed_in": "r²SCAN", "starting_structure": "a measured one from the Crystallography Open Database"}, "values": {"host_band_gap_eV": 0.88, "stable_charges": [0], "transition_levels": []}, "ground_state": {"method": "r²SCAN", "program": "our DFT code", "energy_above_hull_meV_per_atom": 0, "magnetic_order": "none"}, "notes_on_the_results": {"notes": ["VASP then ran HSE06 on two of the defect's structures and on the perfect cell, with the atoms held. Those are the states that were stable in r²SCAN or might become so, with any other spin that lay lowest in PBEsol but that neither of the two could hold, and the hybrid hasn't tested any other charge. The valence-band top is the perfect cell's highest level, moved by r²SCAN's step from its k-point to the true top, and the gap of 0.9 eV is HSE06's by our DFT code.", "The defect is neutral at every Fermi level, with no level found in the gap. No positive state was found to be stable in the gap (though the crossing (+1/0) lies only 0.33 eV inside the valence band). No negative state was found to be stable in the gap.", "Counting from the valence-band top, the study from r²SCAN's energies, in the same gap, has no level in the gap.", "At a charge of 0, with seven unpaired electrons and 99% of the atoms' spin on one Eu, it has 6 P at 2.94 to 3.08 Å, 3 Cu at 3.07 Å and 3 Zn at 3.38 Å, where Ca had 6 P at 2.93 to 3.04 Å, 3 Cu at 3.04 Å and 3 Zn at 3.40 Å.", "The remaining notes are on the crystal's structure and ground state.", "In r²SCAN, a gap as narrow as this crystal's is often half the real one, or less."]}, "run_times": {"this_property": ["Our DFT code, r²SCAN single point (16 atoms, 72 k-points): 12 s on 4 vCPUs (AMD EPYC).", "Our DFT code, HSE06 single point with band energies (16 atoms, 98 k-points, bands at 1 k-point): 2.2 min on 16 vCPUs (AMD EPYC).", "Our DFT code, r²SCAN single point with band energies (16 atoms, 98 k-points, bands at 4 k-points): 12 s on 4 vCPUs (AMD EPYC).", "Our DFT code, r²SCAN DFPT Γ-point phonons, permittivity and Born charges with their ground state (16 atoms, 162 k-points, further k-points of its own for the field's response): 1.8 min on 16 vCPUs (AMD EPYC).", "pydefect, finite-size charge corrections, 10 runs: 2 to 4 s each on 4 vCPUs, summing to 27 s.", "Its runs, timed or not, include those on the perfect crystal, and the semilocal search for the defect's structures."]}}